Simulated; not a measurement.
{"formula": "Rb2PaNpTe4", "space_group": "P2/m", "property": "magnetic ground state among collinear orders", "method": {"name": "r²SCAN+rVV10", "program": "dft", "known_error": "On compounds of Ce, Yb and the actinides in our tests, it told rightly whether a magnet has a net moment or is an antiferromagnet in 29 of 41, and gave moments to 30 of 43 that have no magnetic order."}, "notes": ["The moments are spins alone, and a site's is that within a sphere whose radius is about 0.4 of its atom's shortest bond.", "A label such as Te1 counts that element's sites, in the structure's order.", "The values with spin–orbit coupling rest on a further run, with no atom moved and the spins started along c. All the others leave it out. A small change in an actinide's spin doesn't show that the coupling matters little.", "The polarisation is averaged over about 0.1 eV.", "Few compounds of Pa have been made, so a missing competing phase is likelier than usual.", "A partly filled 5f shell has several states in r²SCAN, and a calculation can end in one that is up to 0.1 eV per atom above the lowest, with another gap and another ranking of the magnetic orders. In our tests, r²SCAN's volumes for metals with moments on uranium, plutonium or americium ran from 6% too small to 15% too large.", "The moments on protactinium and neptunium are the spins alone, without the orbital moment, which opposes the spin and is usually as large or larger. The real moments on protactinium and neptunium, and their order, may be quite different, and in many such metals they vanish.", "r²SCAN+rVV10 can give a metal moments that are too large, or that the real one lacks, and can choose the wrong order."], "caution": "Some of these results are doubtful; see the notes after them.", "structure": {"cell": {"a": 7.918, "b": 4.495, "c": 8.909, "beta": 106.61}, "sites": [["Rb", "1a", 0, 0, 0], ["Rb", "1e", 0.5, 0.5, 0], ["Pa", "1f", 0, 0.5, 0.5], ["Np", "1g", 0.5, 0, 0.5], ["Te", "2m", 0.235, 0, 0.7083], ["Te", "2n", 0.2605, 0.5, 0.2915]], "relaxed_in": "r²SCAN+rVV10", "starting_structure": "a calculated one from the Alexandria database"}, "values": {"magnetic_order": "ferromagnetic", "kind_of_order_is_decided_in_this_method": false, "net_moment_μB_per_formula_unit": 6.0, "magnetisation_T": 0.23, "site_moments_μB": {"Pa": 1.47, "Np": 3.92, "Te1": -0.04, "Te2": -0.05}, "spin_polarisation_at_fermi_level_percent": 100, "whole_band_gap_of_the_insulating_spin_eV": 2.07, "with_spin_orbit": {"sizes_of_spin_moments_μB": {"Pa": 1.35, "Np": 3.78}, "net_spin_moment_μB_per_formula_unit": 5.8}, "without_it_on_the_same_k_points": {"sizes_of_spin_moments_μB": {"Pa": 1.5, "Np": 3.92}, "net_spin_moment_μB_per_formula_unit": 6.0}, "list_of_orders": [{"order": "parallel spins", "energy_meV_per_magnetic_atom": 0}, {"order": "spins opposed in none of the Pa–Pa pairs at 4.50 Å, none of the Np–Np pairs at 4.50 Å, none of the Np–Pa pairs at 4.55 Å and all of the Pa–Pa pairs at 8.91 Å", "energy_meV_per_magnetic_atom": 3.2}, {"order": "spins opposed in none of the Pa–Pa pairs at 4.50 Å, none of the Np–Np pairs at 4.50 Å, half of the Np–Pa pairs at 4.55 Å and all of the Pa–Pa pairs at 8.91 Å", "energy_meV_per_magnetic_atom": 28}, {"order": "spins opposed in all of the Pa–Pa pairs at 4.50 Å, none of the Np–Np pairs at 4.50 Å, half of the Np–Pa pairs at 4.55 Å and none of the Pa–Pa pairs at 8.91 Å", "energy_meV_per_magnetic_atom": 62}, {"order": "Np opposed to Pa (spins opposed in none of the Pa–Pa pairs at 4.50 Å, none of the Np–Np pairs at 4.50 Å, all of the Np–Pa pairs at 4.55 Å and none of the Pa–Pa pairs at 8.91 Å)", "energy_meV_per_magnetic_atom": 170}]}, "ground_state": {"method": "r²SCAN+rVV10", "program": "dft", "energy_above_hull_meV_per_atom": 10}, "notes_on_the_results": {"notes": ["By their coarse meshes of k-points, the list's energies can be several meV off.", "The magnetic order is undecided, since the lowest states are too close to rank with confidence. One of them has opposed spins and no net moment, and the values are for another.", "This is the lowest state found from 11 collinear starts. The list's distances and energies, per Pa or Np atom, are from rougher runs with fewer k-points, on the structure relaxed from parallel spins. With the two compared states relaxed and with the full k-points, the best other state lies 0.5 meV per Pa or Np atom higher. The list leaves out further states, from +33 up.", "It is a half-metal, with its gap in the minority spin. DFT can miss strong correlation in the 5f bands of protactinium and neptunium, so the real states at the Fermi level may be quite different.", "Spin–orbit coupling takes the ground state's density of states at the Fermi level from 0.27 to 0.10 per eV per atom."]}}